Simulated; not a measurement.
{"formula": "ZrRuPtZn", "space_group": "F-43m", "property": "optical response and colour of a metal", "method": {"name": "r²SCAN", "program": "dft", "known_error": "In our tests on 21 metals, its reflectance near 633 nm missed the measured one by 4 percentage points in the median, but by 19 to 28 in copper, TiN and AuAl₂, and in an earlier test by 38 in VN."}, "notes": ["The spectrum is that of independent particles, without local fields or spin–orbit coupling. The free electrons' damping isn't calculated, but taken as 0.1 eV. The transitions between bands are smeared by 0.1 eV, and their lifetimes, which would smooth peaks and dips, are left out.", "A reflectance is a flat surface's at normal incidence, and the colour is that of its mirror reflection in daylight. They and ε are means over polarisations. The film is free-standing and has that mean ε, and the sunlight is AM1.5G. The sphere is far smaller than the wavelength, and a value for a range is a mean over photon energy. The dip is the lowest clear local minimum from 390 to 750 nm, and its place is only rough.", "The lowest plasmon is taken as the first energy at which ε₁ rises through zero with an ε₂ under 2, or under 5 if that zero is sharp. The strongest peak of energy loss can lie far higher. Over 8 eV ε₁ often grazes zero, so the plasmon can be many eV wide, and another zero could have counted. Its energy hasn't been tested against measurement."], "values": {"unscreened_plasma_energy_of_free_electrons_eV": 2.45, "lowest_plasmon_eV": 14.84, "interband_onset_eV": null, "reflectance_percent": {"450 nm": 48, "550 nm": 45, "633 nm": 45, "650 nm": 47}, "permittivity_at_633_nm": {"ε1": 3.6, "ε2": 15}, "dip_in_reflectance": {"wavelength_nm": 520, "reflectance_percent": 43}, "interband_ε2": {"0.5 eV": 63, "0.75 eV": 53, "1 eV": 45, "1.25 eV": 41, "1.5 eV": 32, "2 eV": 15, "3 eV": 21, "5 eV": 11}, "colour_CIELAB": {"L*": 73, "a*": 3, "b*": -3, "C*": 4}, "sunlight_absorbed_by_an_opaque_piece_percent": 44, "daylight_through_a_10_nm_film_percent": 27, "absorption_of_a_small_sphere_in_water_um2_per_um3": {"400 to 700 nm": 11, "700 to 1350 nm": 4.3}, "mean_interband_ε2_from_800_to_2500_nm": 46}, "structure": {"cell": {"a": 6.316}, "sites": [["Zr", "4a", 0, 0, 0], ["Ru", "4c", 0.25, 0.25, 0.25], ["Pt", "4d", 0.75, 0.75, 0.75], ["Zn", "4b", 0.5, 0.5, 0.5]], "relaxed_in": "r²SCAN", "starting_structure": "a calculated one from the Alexandria database"}, "ground_state": {"method": "r²SCAN", "program": "dft", "energy_above_hull_meV_per_atom": 0, "magnetic_order": "none"}, "notes_on_the_results": {"notes": ["The mean ε₁ first rises through zero at 0.23 eV, but with an ε₂ of 101 that is too damped to count as a plasmon. The lowest zero that is sharp, or has little loss, is the plasmon at 14.84 eV.", "Up to 8 eV, the mean ε₂ of the transitions between bands has local peaks of 24 at 3.3 eV and 7.2 at 7.4 eV. It is already over 1 at 0.3 eV, the lowest energy that is looked at, so no onset is given. A clear window, in which it stays under 1 just above the plasmon, is looked for only where the plasmon lies under 5 eV.", "Between 0.5 and 5 eV, a small sphere of it in water absorbs with its most prominent peak at 1.90 eV, where its cross-section for each volume is 12 μm² per μm³ and ε is 1.2 + 15i. By 5 eV that cross-section has risen further, to 47. The sphere's plasmon needs ε₁ near −3.5 and a small ε₂."]}, "run_times": {"this_property": ["r²SCAN single point with independent-particle optics (4 atoms, 1,024 k-points, 65 bands, k·p interpolation between the k-points): 26 s on 4 vCPUs (AMD EPYC)."]}}